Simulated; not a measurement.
{"property": "capture of carriers at a defect's level", "host": "wurtzite AlN", "formula": "AlN", "space_group": "P6_3mc", "defect": "Ge on a site of Al next to Zn on a site of Al", "symbol": "Ge_Al–Zn_Al", "level": "(-1/-2)", "series": ["Capture at the levels of Ge_Al–Zn_Al in wurtzite AlN", "Capture at the (-1/-2) level of Ge_Al in wurtzite AlN, alone and with a neighbouring defect", "Capture at the (-1/-2) level of Zn_Al in wurtzite AlN, alone and with a neighbouring defect"], "method": "Every value is calculated by DFT, and not measured, in our plane-wave PAW DFT code. Each is under its method's name: the screened hybrid HSE06; DD-r²SCAN, which is r²SCAN with a share of 1/ε∞ = 0.236 of unscreened exact exchange; the middle-range hybrid HISS; or plain r²SCAN, whose gap is too narrow. The cell has 160 sites, on r²SCAN's lattice, with one mean-value k-point and smooth cutoffs centred on 480 eV (HSE06 and HISS) and 510 eV (DD-r²SCAN and r²SCAN). Each charge's start came from a search of many sites, shapes and spins in r²SCAN and HSE06, on an earlier build. HSE06 relaxed those starts. To find two states that a downhill path joins, one charge's structure is then given the other charge and relaxed. Each method relaxed both states at those spins, and followed each along the line through the minima, with closed shells kept unpolarised. Lower electronic states were searched for at both minima's structures, and not at the other points. The points take a looser SCF tolerance than the default, which moved a test's energy by under 0.2 meV. Where the carrier leaves its orbital on the defect, the difference of the two curves is extended as a straight line. Levels have Kumagai and Oba's correction (Phys. Rev. B 89, 195205), and count from that method's own band edges. The ions beyond the cell are added, as a second vibration that a point charge displaces, to the relaxation energies, Huang–Rhys factors, light, barriers and cross-sections. Cross-sections follow Alkauskas, Yan and Van de Walle (Phys. Rev. B 90, 075202), on each method's anharmonic curves. All take HSE06's electron–phonon coupling with the bands within 26 meV of the edge, uncorrected for the cell's charge, and a point charge's Sommerfeld factor at HSE06's harmonic mean mass. That analysis is by our own code. There is no spin–orbit coupling, dispersion term, vibrational entropy or narrowing of the gap by vibrations.", "lab_check": {"result": "This kind missed most of the marks that were set before it was compared with measurements. Only its levels passed. The figures are HSE06's, mostly for Si, Ge and GaN, and no gate oxide or silicon nitride was checked.", "levels": "Passed in HSE06 and DD-r²SCAN, and missed in the other two. 55 of 57 were found, and missed by 0.13 eV on average (10% of the gap), and by up to 0.67. DD-r²SCAN's missed by 0.13, HISS's by 0.18 and r²SCAN's by 0.28. Differences within a host missed by 0.14 eV, which is 90% of their mean size, though those over 0.2 eV had the right sign in 93% of pairs. The only three in oxides (Ga₂O₃ and ZnO) were all about 0.4 eV too shallow (34 to 71% of their depth). HSE06's gaps of GaN and AlN are 8% too narrow, and the other hybrids' 5 to 16% too wide. Oxides' gaps may be further off.", "relaxation_energies": "Missed. 20 were too large by 0.17 eV on average (53% of the measured mean), as an offset and not a factor, and the other hybrids' were larger still. In GaN about 0.07 eV of that comes from how the measured ones are defined. Changes within a host were good to 28%, and those over 0.1 eV had the right sign in 96% of pairs. Ten phonon energies were 37% too low, largely as they leave out the ions beyond the cell.", "light": "Missed. All 16 energies were too low, by 0.45 eV on average (17%; DD-r²SCAN's missed by 12% and HISS's by 11%) and by up to 1.3 in ZnO, though changes over 0.2 eV within a host all had the right sign. Ten widths in GaN were within 11% on average, but their order was unreliable.", "cross_sections": "Missed badly. 30 of 44 got a value. The 16 that release under three times their relaxation energy were off by a median factor of 10, and by up to 10⁵. The other 14 were off by a median factor of about 6,000, and by up to 10¹⁰ or more, nearly all too low, as were all 7 at attractive centres.", "barriers": "Missed. The cross-sections' own had a value for only 11, which missed by 0.02 eV on average, or as much as their size. Of the 16 classical barriers on the curves, 8 were under 0.1 eV, and the rest were 0.12 to 2.3 eV. So a high barrier or a small cross-section here doesn't show that the real capture is slow."}, "known_error": "A random sample, of 69 levels of 25 defects, was repeated in HSE06 in a cell about twice as large, at one k-point. In gaps over 2 eV the levels moved by 0.3% of the gap on average, the relaxation energies by 1.5% of their mean and the barriers by 5% of theirs. In narrower gaps those were 1.3%, 7% and 27%, the last mostly in a few cases. Cross-sections typically moved under twofold, but at worst by over 10⁵ (in Ge). By the later, fuller set of those repeats, about one in nine distances between the minima, and one in seven Huang–Rhys factors, moved by 10% or more. Searching 26 crossings in all coordinates changed their barriers by about 20% of their mean, and lowered 5 by over 0.1 eV. In a small cell, VASP's HSE06 repeated 172 sums of the two relaxation energies to 0.3% of their mean in the wider gaps, and to 0.5% in the narrower. In one more it ended in another electronic state, and was 55% higher. A barrier that rests on an extended curve is rough. Searching 61 defects again, with three times the random moves, found a lower state at 7 of their 183 stable charges (4%).", "definitions": "Q is the mass-weighted distance along the straight line from the higher charge's minimum (x = 0) to the lower's (x = 1). A charge's relaxation energy is its energy at the other's structure above its own minimum. Its phonon energy is from the cell's curvature along Q about that minimum, and its Huang–Rhys factor counts the phonons in its relaxation. A barrier on the curves is the least classical energy at which the two states meet, with the carrier at its band's edge. Tunnelling or a crossing off the line can make a real activation energy far lower, and a repulsive centre's field adds to it. Marcus's is (released − λ)²/4λ, for the mean relaxation energy λ, where the two are within twofold. A capture is inverted if it releases more than the final charge's relaxation energy. Light's energies are vertical ones, between the level and that band's edge. They're given where they lie in the gap and both charges keep the carrier on the defect, and don't show that it glows. A width is at half height, for a Gaussian. It takes one vibration along the line for all those in the cell, and so is narrower than they would give wherever soft and stiff ones both take part. A cross-section is for direct capture by many phonons alone, into one final structure, and is the coefficient over √(3kT/m), with the density-of-states mass. It leaves out capture through excited or hydrogen-like states, other vibrations, Auger capture and light, so a real one can be far larger. The carrier is taken to be in its band, though many oxides trap holes by themselves. A host's atom between the sites, with an empty site beside it, has sometimes just swung aside by about 1 Å, with its bonds whole. A small v is a vacancy.", "notes_with_values_in_HSE06_unless_they_name_another_method": ["Some of these results are doubtful; see the notes after them."], "band_gap_eV": {"HSE06": 5.59, "DD-r²SCAN": 6.65, "HISS": 6.62, "r²SCAN": 4.91}, "level_above_valence_band_eV": {"HSE06": 4.69, "DD-r²SCAN": 5.28, "HISS": 5.19, "r²SCAN": 4.17}, "distance_between_the_minima_u½Å": {"HSE06": 4.08, "DD-r²SCAN": 4.19, "HISS": 4.21, "r²SCAN": 4.01}, "longest_move_of_an_atom_Å": {"HSE06": 0.78, "DD-r²SCAN": 0.79, "HISS": 0.8, "r²SCAN": 0.75}, "part_of_each_relaxation_energy_from_ions_beyond_the_cell_eV": 0.2, "states": [{"charge": -1, "net_spin_μB": 1, "structure_in_HSE06": "One Ge lies on a 4-fold site of Al, with 4 N at 1.91 to 2.00 Å. One Zn lies on a 4-fold site of Al, with 4 N at 2.01 to 2.05 Å. Those two atoms are 3.25 Å apart.", "relaxation_energy_eV": {"HSE06": 1.4, "DD-r²SCAN": 1.42, "HISS": 1.46, "r²SCAN": 1.34}, "phonon_energy_meV": {"HSE06": 40, "DD-r²SCAN": 41, "HISS": 42, "r²SCAN": 38}, "Huang_Rhys_factor": {"HSE06": 32.0, "DD-r²SCAN": 32.0, "HISS": 32.0, "r²SCAN": 32.0}}, {"charge": -2, "net_spin_μB": 0, "structure_in_HSE06": "One Ge lies on a 4-fold site of Al, with 3 N at 1.93 to 2.02 Å. One Zn lies on a 4-fold site of Al, with 4 N at 2.02 to 2.03 Å. Those two atoms are 3.10 Å apart. Of the host's other atoms, these have drawn together: Al–N from 3.08 to 1.96 Å.", "relaxation_energy_eV": {"HSE06": 1.66, "DD-r²SCAN": 1.85, "HISS": 1.97, "r²SCAN": 1.57}, "phonon_energy_meV": {"HSE06": 55, "DD-r²SCAN": 57, "HISS": 58, "r²SCAN": 54}, "Huang_Rhys_factor": {"HSE06": 28.0, "DD-r²SCAN": 31.0, "HISS": 32.0, "r²SCAN": 27.0}}], "electron_capture": {"reaction": "Ge_Al–Zn_Al(-1) + e⁻ → Ge_Al–Zn_Al(-2)", "centre": "repulsive", "energy_released_eV": {"HSE06": 0.9, "DD-r²SCAN": 1.37, "HISS": 1.43, "r²SCAN": 0.73}, "Marcus's_barrier_eV": {"HSE06": 0.07, "DD-r²SCAN": 0.01, "HISS": 0.01, "r²SCAN": 0.09}, "absorbed_light_that_frees_the_carrier_eV": {"HSE06": 2.3, "DD-r²SCAN": 2.79, "HISS": 2.89, "r²SCAN": 2.07}, "direct_multiphonon_cross_section_at_300_K_cm²": {"HSE06": 1.2e-18, "DD-r²SCAN": 7.2e-17, "HISS": 3.8e-17, "r²SCAN": 4.5e-19}, "its_range_among_the_hybrids_in_decades": 1.8, "in_HSE06": {"coupling_eV_per_u½Å": 0.092, "coupling_taken_at": "Ge_Al–Zn_Al(-2)", "Sommerfeld_factor_at_300_K": 0.0077, "coefficient_at_300_K_cm³_per_s": 2.5e-11, "cross_section_cm²": {"150 K": 4e-21, "450 K": 1.3e-17}, "its_activation_energy_near_300_K_eV": 0.18}}, "hole_capture": {"reaction": "Ge_Al–Zn_Al(-2) + h⁺ → Ge_Al–Zn_Al(-1)", "centre": "attractive", "energy_released_eV": {"HSE06": 4.69, "DD-r²SCAN": 5.28, "HISS": 5.19, "r²SCAN": 4.17}, "barrier_on_the_curves_eV": {"HSE06": "over 2.5", "DD-r²SCAN": "over 2.5", "HISS": "over 2.5", "r²SCAN": "over 2.5"}, "Marcus's_barrier_eV": {"HSE06": 1.63, "DD-r²SCAN": 2.03, "HISS": 1.76, "r²SCAN": 1.27}, "emitted_light_eV": {"HSE06": 3.29, "DD-r²SCAN": 3.86, "HISS": 3.73, "r²SCAN": 2.84}, "its_width_at_0_K_eV": {"HSE06": 0.5, "DD-r²SCAN": 0.51, "HISS": 0.51, "r²SCAN": 0.5}, "doubts_on_the_cross_section": "In HSE06 the capture releases over three times its relaxation energy, where one vibration gives far too little, and other routes usually take over. An attractive centre often captures much faster through its hydrogen-like states.", "direct_multiphonon_cross_section_at_300_K_cm²": {"HSE06": "under 1e-24", "DD-r²SCAN": "under 1e-24", "HISS": "under 1e-24", "r²SCAN": "under 1e-24"}, "in_HSE06": {"coupling_eV_per_u½Å": 0.04, "coupling_taken_at": "Ge_Al–Zn_Al(-1)", "Sommerfeld_factor_at_300_K": 32.0}}, "agreement_between_methods": {"the_level_lies": {"in the gap's upper half": "HSE06, DD-r²SCAN, HISS and r²SCAN"}, "the_lower_barrier_on_the_curves_is": {"the electron's": "HSE06, DD-r²SCAN, HISS and r²SCAN"}, "the_electron's_capture_is": {"not inverted": "HSE06, DD-r²SCAN, HISS and r²SCAN"}, "the_hole's_capture_is": {"inverted": "HSE06, DD-r²SCAN, HISS and r²SCAN"}, "range_of_λ_among_the_hybrids_as_percent_of_its_mean": 11}, "atoms_in_HSE06": {"orbital_that_takes_the_carrier": "By Löwdin's projections at x = 0.43 and one k-point, which can make like atoms differ, it has 33% on Ge1 (mostly s), 20% on N4 (mostly p), 10% on N3 (mostly p) and 10% on N2 (mostly p), and 4% on the half of the atoms that is furthest from the defect.", "bonds_and_near_distances_that_change_most_Å_from_-1_to_-2": ["Al3–N4 2.940 → 1.960", "N4–Ge1 2.003 → 2.753", "Al3–N9 1.903 → 2.054", "N4–Al2 1.888 → 1.818", "N4–Al1 1.884 → 1.814", "Al3–N8 1.893 → 1.953"], "columns": "atom | place at x = 0, in Å from the defect's middle | move to x = 1, in Å | moments at x = 0 and 1, in μB | Bader charges likewise", "nearest_atoms": ["Ge1 | -0.84 1.39 0.01 | 0.14 -0.09 0.01 | 0.26 0.00 | 1.58 1.07", "Zn1 | 0.84 -1.39 -0.01 | 0.02 0.01 -0.01 | 0.00 0.00 | 1.10 1.10", "N1 | 0.76 0.57 -0.63 | 0.11 -0.07 -0.14 | 0.00 0.00 | -2.07 -2.09", "N2 | -0.63 3.23 -0.73 | -0.06 -0.06 -0.03 | 0.14 0.00 | -2.26 -2.29", "N3 | -2.31 0.27 -0.72 | 0.01 0.08 -0.04 | 0.14 0.00 | -2.25 -2.29", "N4 | -0.64 1.26 2.00 | -0.03 0.02 0.78 | 0.12 0.00 | -2.26 -2.48", "N5 | -0.79 -2.38 -0.67 | 0.00 0.03 -0.01 | 0.00 0.00 | -2.32 -2.33", "N6 | 2.50 -2.34 -0.66 | 0.01 -0.01 -0.01 | 0.00 0.00 | -2.32 -2.33", "N7 | 0.87 -1.41 2.01 | -0.01 0.03 0.00 | 0.00 0.00 | -2.33 -2.33", "Al1 | -0.68 3.09 2.48 | -0.01 0.00 0.09 | 0.01 0.00 | 2.48 2.48", "Al2 | -2.23 0.37 2.48 | 0.00 0.01 0.09 | 0.01 0.00 | 2.48 2.48", "N8 | -0.68 3.09 4.38 | -0.01 0.14 0.11 | 0.00 0.00 | -2.49 -2.48", "Al3 | -0.68 1.28 4.94 | -0.01 0.00 -0.20 | 0.01 0.00 | 2.48 2.50", "N9 | -0.68 1.28 6.84 | -0.01 0.00 -0.05 | 0.00 0.00 | -2.48 -2.47"]}, "curves_in_HSE06": {"columns": "x | Q in u½Å | the cell's energy in eV above its own minimum, of Ge_Al–Zn_Al(-1) | of Ge_Al–Zn_Al(-2). Brackets mark a point that the curve leaves out, as one charge's electrons are changing their state there or before it, and a dash one that wasn't obtained.", "points": ["-0.60 | -2.46 | 2.664 | (4.498)", "-0.48 | -1.97 | 1.449 | (3.263)", "-0.35 | -1.43 | 0.625 | (2.395)", "-0.27 | -1.09 | 0.323 | 2.050", "0.00 | 0.00 | 0.000 | 1.464", "0.14 | 0.58 | 0.046 | 1.272", "0.29 | 1.17 | 0.142 | 1.066", "0.43 | 1.75 | 0.260 | 0.825", "0.57 | 2.33 | 0.400 | 0.560", "0.71 | 2.91 | 0.582 | 0.300", "0.86 | 3.50 | 0.832 | 0.091", "1.00 | 4.08 | 1.200 | 0.000", "1.19 | 4.84 | 2.026 | 0.258", "1.27 | 5.20 | 2.654 | 0.642", "1.38 | 5.61 | 3.735 | 1.462", "1.47 | 5.99 | 5.153 | 2.675"]}, "host_crystal": {"primitive_cell_Å": ["3.1071 0.0000 0.0000", "-1.5536 2.6908 0.0000", "0.0000 0.0000 4.9789"], "supercell_matrix": [[-4, 0, 0], [1, -2, 2], [2, 5, 0]], "nearest_image_Å": 12.4, "means_over_directions_in_r²SCAN": {"optical_permittivity": 4.24, "static_permittivity": 8.23, "mean_longitudinal_optical_phonon_meV": 113}, "masses_of_one_band_and_valley_in_HSE06": {"electron": {"density_of_states": 0.3, "harmonic_mean": 0.3}, "hole": {"density_of_states": 1.6, "harmonic_mean": 0.64}}}, "notes_on_the_results": {"notes_with_values_in_HSE06_unless_they_name_another_method": ["Ge_Al–Zn_Al(-1) is never the lowest charge (a negative U), by at least 0.48 eV: 0 and -2 are equal at 5.17 eV from the valence band's edge.", "In the search for starts this pair at -2 lay above its separated parts at every Fermi level, so there it isn't bound, and would last only while they can't move.", "In HSE06, DD-r²SCAN, HISS and r²SCAN an atom moves by over 0.6 Å, so one straight vibration describes the change only roughly."]}, "run_times": ["HSE06 relaxation and search for lower electronic states in our DFT code, 3 runs (160 atoms): 19 to 27 s each on one H100.", "HSE06 in our DFT code: both charges' relaxations, the points of both curves, and the searches for lower electronic states (160 atoms): 140 s on one H100.", "HSE06 relaxation of the perfect supercell, and band edges in the primitive cell, in our DFT code (160 atoms): 16 s on one H200.", "HSE06 electron–phonon couplings with the band edges in our DFT code (160 atoms): 82 s on one H100.", "DD-r²SCAN in our DFT code: both charges' relaxations, the points of both curves, and the searches for lower electronic states (160 atoms): 205 s on one H100.", "DD-r²SCAN relaxation of the perfect supercell, and band edges in the primitive cell, in our DFT code (160 atoms): 17 s on one H200.", "HISS in our DFT code: both charges' relaxations, the points of both curves, and the searches for lower electronic states (160 atoms): 187 s on one H100.", "HISS relaxation of the perfect supercell, and band edges in the primitive cell, in our DFT code (160 atoms): 34 s on one H200.", "r²SCAN in our DFT code: both charges' relaxations, the points of both curves, and the searches for lower electronic states (160 atoms): 706 s on 32 vCPUs (Intel Xeon Platinum 8488C).", "r²SCAN relaxation of the perfect supercell, and band edges in the primitive cell, in our DFT code (160 atoms): 12 s on one H200."]}